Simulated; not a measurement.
{"formula": "Na3MgIn3I8", "space_group": "R-3m", "property": "relaxed structure and formation energy", "method": {"name": "r²SCAN+rVV10", "program": "our DFT code"}, "notes": ["A learned potential took the relaxation's first steps, and DFT finished it. No distortion of lower symmetry was looked for, except any that an order of spins or orbitals brings, so the crystal may be unstable against one.", "The values with spin–orbit coupling rest on a further run, with no atom moved. All the others leave it out. In our tests on six compounds, our DFT code and VASP differed by 0.01 eV per atom on average in the coupling's effect on the formation energy.", "The hull is built from a list of measured and predicted phases of these elements, in the same method. Most of those were relaxed by a learned potential and then loosely by DFT, which in a few left the potential's cell as it was.", "A label such as I1 counts that element's sites, in the structure's order.", "The formation energy is relative to bcc Na, hcp Mg, fcc In and solid I₂.", "Our list of phases has no other structure of this formula, so none was compared.", "The gap of a halide in r²SCAN+rVV10 is typically 25 to 35% too narrow, by our tests."], "structure": {"cell": {"a": 9.069, "c": 24.196}, "sites": [["Na", "9d", 0.5, 0, 0.5], ["Mg", "3b", 0, 0, 0.5], ["In", "9e", 0.5, 0, 0], ["I", "6c", 0, 0, 0.241], ["I", "18h", 0.1556, 0.8444, 0.5699]], "relaxed_in": "r²SCAN+rVV10", "before_relaxation": {"source": "a calculated one from the Alexandria database", "space_group": "R-3m", "cell": {"a": 9.321, "c": 24.357}, "sites": [["Na", "9d", 0.5, 0, 0.5], ["Mg", "3b", 0, 0, 0.5], ["In", "9e", 0.5, 0, 0], ["I", "6c", 0, 0, 0.2415], ["I", "18h", 0.1527, 0.8473, 0.5694]]}}, "values": {"formation_energy_eV_per_atom": -0.99, "energy_above_hull_meV_per_atom": 52, "cohesive_energy_eV_per_atom": 2.64, "band_gap_eV": 2.3, "gap_is_direct": false, "least_direct_gap_eV": 2.81, "density_g_per_cm3": 4.2, "volume_Å3_per_atom": 38.3, "magnetic_order": "none", "formation_energy_with_spin_orbit_eV_per_atom": -0.973, "band_gap_with_spin_orbit_eV": 2.2, "least_direct_gap_with_spin_orbit_eV": 2.7, "dimensions_of_bonding": 3, "is_polar": false, "nearest_neighbours_Å": {"Mg–I": 2.97, "Na–I": 3.18, "In–I": 3.44}, "neighbours": {"Na": "6 I (2 at 3.18 and 4 at 3.19 Å) [NaI₆ octahedron, angles 82 to 98°]", "Mg": "6 I at 2.97 Å [MgI₆ octahedron]", "In": "6 I (2 at 3.44 and 4 at 3.45 Å) [InI₆ octahedron, angles 76 to 104°]", "I1": "3 Na at 3.18 Å and 3 In at 3.44 Å", "I2": "1 Mg at 2.97 Å, 2 Na at 3.19 Å and 2 In at 3.45 Å"}, "lowest_mixture_of_other_formulas": [{"formula": "InI", "space_group": "Cmcm", "share_of_atoms": 0.4, "formation_energy_eV_per_atom": -0.522, "structure_is_from": "the Materials Project"}, {"formula": "NaI", "space_group": "Fm-3m", "share_of_atoms": 0.4, "formation_energy_eV_per_atom": -1.472, "structure_is_from": "the Materials Project"}, {"formula": "MgI2", "space_group": "P-3m1", "share_of_atoms": 0.2, "formation_energy_eV_per_atom": -1.223, "structure_is_from": "the Materials Project"}], "energy_above_that_mixture_meV_per_atom": 52}, "notes_on_the_results": {"notes": ["Through its 6 I, Na shares edges with 4 Na, 2 Mg and 4 In, and corners with 6 In. Through its 6 I, Mg shares edges with 6 Na and 6 In. Through its 6 I, In shares edges with 4 Na, 2 Mg and 4 In, and corners with 6 Na.", "No moments survive from a start with parallel spins.", "The band gap is indirect, from the zone-boundary point k = (0, 0, 1.5) to Γ. The least direct gap lies at the zone-boundary point k = (0, 0, 1.5). Here k is in the reciprocal axes of the conventional cell."], "on_the_method": {"known_error": "On compounds with a large volume per atom in our tests, it missed measured formation enthalpies by 0.06 eV per atom and volumes by 1.7% on average. Its competing phases and elements may have used any of our builds. Put on one zero, their energies agreed within 0.13 meV per atom in nine of ten, but about one magnetic run in fifty ended in another state."}}, "run_times": {"relaxation_and_ground_state": ["The learned potential PET-MAD, first guess at the structure, which DFT may not use (15 atoms): 18 s on 4 vCPUs (Intel Xeon).", "Our DFT code, r²SCAN+rVV10 single point, 2 runs (15 atoms, 16 k-points): 13 s and 22 s (spin-polarised) on 4 vCPUs (Intel Xeon).", "Our DFT code, r²SCAN+rVV10 relaxation (15 atoms, 16 k-points, 5 steps): 23 s on 4 vCPUs (Intel Xeon).", "Our DFT code, r²SCAN+rVV10 relaxation (15 atoms, 4×4×4 k-mesh, 2 steps): 8 s on 16 vCPUs (Intel Xeon).", "Our DFT code, r²SCAN+rVV10 single point with band energies (15 atoms, 16 k-points, bands at 30 k-points): 5 s on 16 vCPUs (AMD EPYC).", "Our DFT code, r²SCAN+rVV10 single point with band energies (15 atoms, 16 k-points, bands at 6 k-points): 24 s on 4 vCPUs (Intel Xeon).", "Our DFT code, r²SCAN+rVV10+SOC single point with band energies (15 atoms, 16 k-points, bands at 9 k-points): 16 s on 16 vCPUs (Intel Xeon).", "Together these used 14 vCPU-minutes."]}}